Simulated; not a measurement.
{"material": "amorphous La₀.₇Si₀.₃O₁.₆₅ on GaN", "family": "amorphous insulators on GaN and silicon carbide", "design": {"channel": "GaN", "host": "La", "guest": "Si", "share": 0.3, "nitrogen": 0}, "what": "one cell of amorphous La₀.₇Si₀.₃O₁.₆₅", "formula": "La26O61Si11", "method": "Quenched from the melt with the learned potential PET-MAD, which also gave the vibrations, and relaxed with its cell in r²SCAN (our DFT code). The gap with vibrations is from one snapshot, so its difference from the gap at rest is noisy. A gap is at Γ. It passes over one filled level for every 20 anions, and up to as many empty ones that are spread over fewer than ten atoms. The optical permittivity is from r²SCAN in VASP.", "check_against_measurements": {"summary": "Barriers for holes were compared with 18 photoemission values from three groups, mostly of simple oxides on GaN. A change of insulator within one group's values was 0.63 eV off, against 1.03 eV for predicting no change, but among the metal oxides alone it was hardly better than predicting no change. Barriers for electrons failed the same check (1.6 eV off, no better than no change), and oxynitrides, the interface's own dipole and the other properties are unchecked.", "properties": {"barrier for holes": {"bar": "missed, with an error in a change of 0.63 eV, where 0.5 was allowed and predicting no change gives 1.03", "least_change_taken_as_resolved": "0.65 eV"}}, "failed": {"barrier for electrons": "an error in a change of 1.63 eV, against a bar of 0.50 and 1.60 for predicting no change"}}, "known_limit": "Against 12 measured cases on GaN and SiC, ten of this method's conduction edges were within about 0.8 eV, as often high as low. MgO's was about 3 eV too low, and that of an oxide of Al and Ti 1.5 eV too high. So a change in the barrier for electrons between insulators was no better than predicting none.", "caveats": ["By our own rule, a cell is partly crystallised if its cations' strongest Bragg peak is over half a perfect crystal's. Glassy ones have 0.15 to 0.4 of it, and some lie between.", "The hybrid's gaps of these glasses can miss those of real films by about 2 eV either way. Silica's is 9.9 eV against a measured 8.9 (Afanas'ev and Stesmans, 2000), and MgO's barriers on GaN are 2.3 eV for holes and 0.1 for electrons, against a measured 1.2 and 2.8 (Supardan and colleagues, 2019)."], "quench_ps": 14.4, "partly_crystallised": false, "density_g_cm3": 5.237, "optical_permittivity_zz": 3.574, "gap_ev": {"r2scan": 4.332, "hse06": 5.407, "dielectric_dependent_pbe0": 6.411, "dielectric_dependent_pbe0_with_vibrations": 6.252}, "cations": {"La": {"anions_around": 6.962, "median_bond_angstrom": 2.51}, "Si": {"anions_around": 4.0, "median_bond_angstrom": 1.63}}, "largest_force_left_ev_angstrom": 0.051, "structure_from_learned_potential": {"lattice_angstrom": [[11.562, 0.0, 0.0], [0.0, 11.562, 0.0], [0.0, 0.0, 11.562]], "sites_fractional": [["O", 0.0943, 0.0696, 0.1426], ["La", 0.1999, 0.9412, 0.2775], ["La", 0.8663, 0.3688, 0.0975], ["O", 0.4988, 0.0478, 0.6341], ["La", 0.6877, 0.2035, 0.3026], ["La", 0.5038, 0.4972, 0.8718], ["O", 0.1146, 0.8435, 0.7044], ["O", 0.1126, 0.4, 0.7613], ["Si", 0.0591, 0.8299, 0.8339], ["O", 0.2887, 0.3324, 0.3498], ["O", 0.6326, 0.2057, 0.5047], ["O", 0.4586, 0.6777, 0.9106], ["O", 0.3008, 0.0188, 0.4515], ["O", 0.7649, 0.1746, 0.1076], ["Si", 0.0925, 0.2052, 0.1005], ["La", 0.8687, 0.9044, 0.4163], ["O", 0.1125, 0.7132, 0.8919], ["O", 0.5455, 0.5328, 0.6707], ["O", 0.3295, 0.0658, 0.1757], ["La", 0.3361, 0.3695, 0.1415], ["O", 0.2632, 0.6584, 0.3591], ["La", 0.4, 0.5178, 0.5366], ["O", 0.8879, 0.4678, 0.4736], ["O", 0.919, 0.5555, 0.0353], ["O", 0.1347, 0.7445, 0.192], ["O", 0.3737, 0.3226, 0.6312], ["O", 0.3099, 0.4817, 0.9665], ["O", 0.6842, 0.2856, 0.7737], ["O", 0.0803, 0.8913, 0.439], ["La", 0.3381, 0.7669, 0.7731], ["O", 0.7268, 0.871, 0.735], ["La", 0.8917, 0.0272, 0.0657], ["O", 0.4143, 0.6102, 0.187], ["La", 0.5394, 0.8261, 0.022], ["O", 0.6843, 0.402, 0.9674], ["O", 0.5202, 0.0597, 0.3196], ["O", 0.7556, 0.5102, 0.7715], ["Si", 0.4415, 0.0134, 0.758], ["La", 0.6963, 0.3923, 0.5713], ["O", 0.9368, 0.0348, 0.5897], ["Si", 0.1514, 0.6279, 0.267], ["La", 0.0983, 0.3779, 0.3872], ["La", 0.6426, 0.7155, 0.6339], ["O", 0.0513, 0.5935, 0.3553], ["La", 0.4199, 0.223, 0.4692], ["Si", 0.3894, 0.6942, 0.2958], ["O", 0.5015, 0.226, 0.1776], ["La", 0.9779, 0.1994, 0.7904], ["O", 0.535, 0.023, 0.0877], ["O", 0.8415, 0.0332, 0.8436], ["La", 0.6201, 0.5484, 0.2799], ["Si", 0.1643, 0.5039, 0.6826], ["O", 0.8738, 0.9015, 0.2204], ["O", 0.7617, 0.8665, 0.9732], ["O", 0.0623, 0.2012, 0.4993], ["O", 0.1633, 0.1489, 0.782], ["La", 0.9519, 0.5625, 0.8434], ["La", 0.7034, 0.0695, 0.636], ["O", 0.8582, 0.2395, 0.6061], ["Si", 0.8394, 0.594, 0.4396], ["O", 0.4539, 0.3209, 0.9601], ["O", 0.5339, 0.409, 0.4299], ["Si", 0.8089, 0.8948, 0.8428], ["O", 0.1867, 0.5197, 0.1879], ["La", 0.2566, 0.6561, 0.0287], ["O", 0.6773, 0.9065, 0.5025], ["La", 0.8457, 0.7194, 0.1269], ["La", 0.2958, 0.3004, 0.8171], ["O", 0.0683, 0.9419, 0.9166], ["La", 0.0949, 0.707, 0.5224], ["La", 0.1607, 0.0232, 0.5979], ["La", 0.5919, 0.1936, 0.9733], ["O", 0.3214, 0.8511, 0.985], ["O", 0.4254, 0.1219, 0.8466], ["O", 0.9181, 0.8008, 0.8249], ["O", 0.9912, 0.2035, 0.0009], ["La", 0.2504, 0.0287, 0.9616], ["O", 0.8594, 0.1245, 0.3996], ["O", 0.8933, 0.709, 0.5056], ["Si", 0.4654, 0.0878, 0.1923], ["O", 0.3815, 0.831, 0.2684], ["O", 0.2892, 0.5542, 0.7269], ["O", 0.0649, 0.6037, 0.6871], ["O", 0.8844, 0.3622, 0.8737], ["La", 0.4762, 0.9046, 0.4557], ["O", 0.4493, 0.7638, 0.6095], ["O", 0.4872, 0.6753, 0.3936], ["O", 0.7033, 0.5887, 0.4864], ["O", 0.8167, 0.6284, 0.3043], ["Si", 0.9302, 0.1579, 0.5166], ["O", 0.2131, 0.2392, 0.0367], ["O", 0.3107, 0.9653, 0.734], ["Si", 0.7493, 0.3886, 0.8433], ["O", 0.0481, 0.2953, 0.1977], ["O", 0.7335, 0.3851, 0.245], ["O", 0.5071, 0.909, 0.8246], ["O", 0.6547, 0.688, 0.1263], ["O", 0.1824, 0.4882, 0.5438]]}, "structure_after_r2scan": {"lattice_angstrom": [[11.813, -0.075, -0.147], [-0.075, 11.414, -0.093], [-0.147, -0.093, 11.517]], "sites_fractional": [["O", 0.0871, 0.0744, 0.1591], ["La", 0.1912, 0.9443, 0.2873], ["La", 0.8609, 0.3646, 0.1062], ["O", 0.489, 0.0675, 0.6209], ["La", 0.6886, 0.1804, 0.3019], ["La", 0.5447, 0.5445, 0.9226], ["O", 0.1351, 0.8366, 0.7097], ["O", 0.1017, 0.3993, 0.7644], ["Si", 0.0773, 0.8207, 0.8365], ["O", 0.2731, 0.3253, 0.3487], ["O", 0.6344, 0.2045, 0.4972], ["O", 0.5414, 0.7287, 0.8288], ["O", 0.2965, 0.016, 0.4549], ["O", 0.7634, 0.1678, 0.1026], ["Si", 0.0903, 0.2074, 0.1073], ["La", 0.8578, 0.8991, 0.4242], ["O", 0.1251, 0.703, 0.8973], ["O", 0.5398, 0.5176, 0.6712], ["O", 0.3238, 0.0503, 0.1685], ["La", 0.3264, 0.3742, 0.1639], ["O", 0.2596, 0.6316, 0.3579], ["La", 0.389, 0.511, 0.5405], ["O", 0.8829, 0.4558, 0.4687], ["O", 0.9066, 0.5565, 0.0391], ["O", 0.1229, 0.7465, 0.2152], ["O", 0.3611, 0.3158, 0.6189], ["O", 0.3646, 0.6004, 0.9338], ["O", 0.6812, 0.2779, 0.7787], ["O", 0.0777, 0.8902, 0.4493], ["La", 0.3416, 0.7453, 0.7756], ["O", 0.7437, 0.8607, 0.7325], ["La", 0.8927, 0.0263, 0.07], ["O", 0.4135, 0.582, 0.1991], ["La", 0.5682, 0.8565, 0.9814], ["O", 0.6908, 0.3944, 0.9739], ["O", 0.5108, 0.0489, 0.3147], ["O", 0.7544, 0.508, 0.7808], ["Si", 0.4518, 0.0466, 0.7539], ["La", 0.6867, 0.3856, 0.5779], ["O", 0.9173, 0.021, 0.5909], ["Si", 0.1446, 0.6145, 0.261], ["La", 0.0797, 0.358, 0.3999], ["La", 0.6274, 0.7039, 0.6474], ["O", 0.0491, 0.5654, 0.3428], ["La", 0.4204, 0.2147, 0.461], ["Si", 0.3828, 0.676, 0.3012], ["O", 0.4806, 0.2279, 0.187], ["La", 0.9879, 0.2027, 0.7937], ["O", 0.5285, 0.0358, 0.0815], ["O", 0.8664, 0.0271, 0.8434], ["La", 0.6068, 0.5264, 0.2911], ["Si", 0.1468, 0.5006, 0.6784], ["O", 0.8492, 0.8987, 0.2236], ["O", 0.7859, 0.8599, 0.9671], ["O", 0.0551, 0.1907, 0.5299], ["O", 0.1725, 0.15, 0.7838], ["La", 0.9559, 0.559, 0.8522], ["La", 0.698, 0.0637, 0.6535], ["O", 0.8519, 0.2317, 0.6184], ["Si", 0.831, 0.5806, 0.4342], ["O", 0.4423, 0.3617, 0.9701], ["O", 0.5199, 0.4062, 0.4267], ["Si", 0.8319, 0.8883, 0.8362], ["O", 0.1846, 0.5306, 0.1572], ["La", 0.2651, 0.7043, 0.0535], ["O", 0.6679, 0.9108, 0.5027], ["La", 0.8216, 0.7121, 0.1267], ["La", 0.3053, 0.3276, 0.8062], ["O", 0.0964, 0.9315, 0.9244], ["La", 0.0872, 0.6987, 0.5119], ["La", 0.17, 0.0183, 0.6081], ["La", 0.5749, 0.2126, 0.9746], ["O", 0.3614, 0.8581, 0.9651], ["O", 0.4137, 0.1565, 0.8384], ["O", 0.9389, 0.7959, 0.8204], ["O", 0.9914, 0.2028, 0.005], ["La", 0.2629, 0.0399, 0.9513], ["O", 0.8662, 0.1301, 0.3993], ["O", 0.8937, 0.7, 0.4878], ["Si", 0.4549, 0.085, 0.1894], ["O", 0.3615, 0.8096, 0.2626], ["O", 0.2739, 0.5417, 0.72], ["O", 0.0534, 0.6033, 0.6832], ["O", 0.8829, 0.3579, 0.8783], ["La", 0.4728, 0.8967, 0.4575], ["O", 0.4357, 0.7559, 0.6043], ["O", 0.4842, 0.6716, 0.3968], ["O", 0.7019, 0.5783, 0.4878], ["O", 0.7999, 0.6076, 0.297], ["Si", 0.9222, 0.1493, 0.5289], ["O", 0.2096, 0.2418, 0.0477], ["O", 0.3396, 0.9628, 0.7488], ["Si", 0.7505, 0.3827, 0.8473], ["O", 0.0442, 0.3028, 0.2007], ["O", 0.7182, 0.3666, 0.2466], ["O", 0.5692, 0.01, 0.8234], ["O", 0.6336, 0.6742, 0.0765], ["O", 0.1647, 0.4798, 0.5408]]}, "run_times": ["r²SCAN and HSE06 on the channel's crystal in our DFT code (4 atoms): 11 s on 16 vCPUs (Intel Xeon).", "melt, quench and vibrations of the glass with PET-MAD, 6 runs (98 atoms): 1,743 to 2,119 s each on 4 vCPUs (AMD EPYC).", "r²SCAN relaxation of the glass in our DFT code, 6 runs (98 atoms): 202 to 848 s each on 16 vCPUs (AMD EPYC, Intel Xeon).", "levels of the glass in our DFT code, once with HSE06 and twice with dielectric-dependent PBE0, 6 runs (98 atoms): 207 to 514 s each on 16 vCPUs (AMD EPYC).", "melt and quench of the insulator on the channel with PET-MAD, 10 runs (283 atoms): 1,240 to 1,668 s each on 16 vCPUs (AMD EPYC).", "r²SCAN relaxation of the stack in our DFT code, 10 runs (373 atoms): 466 to 1,004 s each on 16 vCPUs (AMD EPYC, Intel Xeon)."]}